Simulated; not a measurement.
{"formula": "VSi2", "space_group": "P6_422", "property": "sound speeds, the Debye temperature, and rough estimates of the thermal conductivity", "method": {"name": "Christoffel's equation for sound, starting from the crystal as relaxed in PBE", "program": "dft", "run_in": "PBE", "by_quantity": ["Debye temperature, longitudinal speed of sound, transverse speed of sound: PBE, from the elastic constants"], "in_general": "The elastic constants, from strained cells in the ground state's own method, give the speeds and the Debye temperature. Cahill's model gives the conductivity of a glass, and Slack's formula a rough one for the crystal, with no scattering calculated and the anharmonicity guessed from Poisson's ratio. In our test on 51 measured crystals, with r²SCAN's elastic constants, Slack's was typically off by a factor of 2.6, either way. The ground state's own program gives the stresses. Our own scripts fit the elastic constants to them, and apply the published formulas."}, "values": {"longitudinal_sound_speed_of_a_polycrystal_in_km/s": 8.95, "shear_sound_speed_of_a_polycrystal_in_km/s": 5.64, "Debye_mean_of_the_sound_speeds_in_km/s": 6.2, "highest_sound_speed_in_any_direction_in_km/s": 9.68, "lowest_sound_speed_in_any_direction_in_km/s": 5.37, "acoustic_impedance_of_a_polycrystal_in_MRayl": 41.5, "Debye_temperature_from_the_elastic_constants_in_K": 790, "least_lattice_thermal_conductivity_at_300_K_by_Cahill's_model_in_W/(m_K)": 1.47, "lattice_thermal_conductivity_at_300_K_by_Slack's_formula_in_W/(m_K)": null}, "structure": {"cell": {"a": 4.566, "c": 6.365}, "sites": [["V", "3c", 0.5, 0, 0], ["Si", "6i", 0.1628, 0.3256, 0]], "relaxed_in": "PBE", "starting_structure": "a measured one from the Crystallography Open Database"}, "notes_on_the_results": {"notes": ["Sound, from the elastic constants by the DFT code's PBE: in a polycrystal 8.95 km/s lengthwise and 5.64 in shear, from a bulk modulus of 175 GPa, a shear modulus of 148 GPa and a density of 4.64 g/cm³. Its acoustic impedance is 41.5 MRayl.", "The three waves' speeds in km/s are 8.87, 5.76 and 5.37 along a; 9.68, 5.37 and 5.37 along c. Over all directions they range from 5.37 to 9.68.", "Debye temperature: 790 K, from a mean speed of 6.20 km/s, which is over the single crystal's directions and weights the slowest waves most.", "Cahill's model gives 1.47 W/(m K) at 300 K for the conductivity that its lattice would have as a glass, which is roughly the least that it could have.", "In PBE it is a metal, whose electrons carry and scatter heat, so Slack's estimate is left out."]}, "run_times": {"this_calculation": ["PBE relaxation in a fixed cell for the elastic constants, 4 runs (9 atoms, 2,475 k-points): from 3 s (1 step) to 97 s (5 steps) on 16 vCPUs, summing to 2.6 min."]}}